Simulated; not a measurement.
{"formula": "Na2Ir(OH)6", "space_group": "P-1", "property": "orbital make-up of the electronic states", "method": {"name": "r²SCAN+rVV10, with Löwdin's projections of the states", "program": "our DFT code", "known_error": "In our tests on 61 crystals, our DFT code and VASP agreed within 0.05 eV on a centre and 1 point on a share nine times in ten, but another choice of orbitals often changes a share by 10 to 60% of itself, and typically moves a centre by 0.1 eV, or by 0.3 for an early metal's d and 0.7 for a metal's p."}, "notes": ["Our DFT code projects the states on free atoms' orbitals, made orthogonal by Löwdin's method, and our own script averages over energy, so counts and shares are approximate.", "A shell's centre is the mean energy of the middle 80% of its filled states, over all its element's atoms, and its marks are the means around their 10% and 90% points. Its count includes its share of the bonds, so a formally empty shell has one too.", "What a shell has below the lowest energy that is counted, as in the 2s bands of N, O and F, is left out, so its count can be short.", "Energies are from the valence-band top, and states are counted down to −12 eV. A shell may have gaps between its marks, so its centre is a mean and needn't be a level. Weight in a distant band can pull a mark far out, and the centre too.", "The shares of the highest filled and the lowest empty state are means over any states that are degenerate with them. Those within 0.3 eV can differ, since a flatter band nearby can outweigh that state.", "The rest of the states lies in shells that aren't named, such as most elements' outer s, or in no orbital, as between the atoms. Most metals' empty p shells aren't projected on, so their neighbours' counts and shares take in part of that weight.", "These states are calculated without spin–orbit coupling, which would split Ir 5d.", "The remaining notes are on the crystal's structure and ground state.", "Without a U, the gap in r²SCAN+rVV10 of a compound with moments on an open d shell can be several times too narrow.", "The magnetic orders were compared without spin–orbit coupling, which is strong on Ir, and can change which is lowest.", "r²SCAN+rVV10 can choose the wrong magnetic order, or give one to a crystal that really has none."], "values": {"filled_shells": {"Ir 5d": {"electrons_per_atom": 6.8, "centre_eV": -3.15, "lower_mark_eV": -7.6, "upper_mark_eV": -0.3}, "O 2p": {"electrons_per_atom": 5.0, "centre_eV": -4.54, "lower_mark_eV": -7.7, "upper_mark_eV": -2.2}, "H 1s": {"electrons_per_atom": 0.3, "centre_eV": -7.23, "lower_mark_eV": -8.5, "upper_mark_eV": -4.0}}, "shares_within_0.3_eV_of_the_valence_band_top_percent": {"Ir 5d": 60, "O 2p": 36, "H 1s": 1, "the rest": 2}, "shares_within_0.3_eV_of_the_conduction_band_bottom_percent": {"Ir 5d": 66, "O 2p": 30, "H 1s": 1, "the rest": 2}, "shares_of_the_highest_filled_state_percent": {"Ir 5d": 59, "O 2p": 38, "H 1s": 1, "the rest": 2}, "shares_of_the_lowest_empty_state_percent": {"Ir 5d": 67, "O 2p": 30, "H 1s": 1, "the rest": 3}}, "structure": {"cell": {"a": 5.643, "b": 5.706, "c": 5.725, "alpha": 60.53, "beta": 61.25, "gamma": 60.99}, "sites": [["Na", "2i", 0.3362, 0.3307, 0.3349], ["Ir", "1a", 0, 0, 0], ["O", "2i", 0.0915, 0.3632, 0.7871], ["O", "2i", 0.2076, 0.9185, 0.6259], ["O", "2i", 0.3733, 0.7912, 0.0753], ["H", "2i", 0.1078, 0.8244, 0.6208], ["H", "2i", 0.1738, 0.3811, 0.8895], ["H", "2i", 0.3749, 0.8598, 0.1991]], "relaxed_in": "r²SCAN+rVV10", "starting_structure": "a calculated one from the Open Quantum Materials Database"}, "ground_state": {"method": "r²SCAN+rVV10", "program": "our DFT code", "energy_above_hull_meV_per_atom": 21, "magnetic_order": "antiferromagnetic"}, "notes_on_the_results": {"notes": ["The remaining notes are on the crystal's structure and ground state.", "The crystal's relaxation began in space group R-3 with 15 atoms in the primitive cell, and didn't keep that symmetry."]}, "run_times": {"this_property": ["Our DFT code, r²SCAN+rVV10 single point with density of states (30 atoms, 100 k-points, 700-point k-mesh for the density of states, spin-polarised): 70 s on 16 vCPUs (AMD EPYC)."]}}